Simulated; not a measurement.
{"formula": "RbAgHfF6", "space_group": "P-31c", "property": "spin–orbit splittings at the band edges", "method": {"name": "r²SCAN with spin–orbit coupling", "program": "dft", "known_error": "In our tests on 11 semiconductors with no atom heavier than tellurium, r²SCAN's split-off energies were typically 5% under the measured ones (in Carrier and Wei, arXiv:cond-mat/0403409), while its gaps are usually too narrow, and its spin splittings have had only one test against measurement (Sakano et al., arXiv:1205.3005)."}, "notes": ["The bands, and so the gap, were made self-consistent with spin–orbit coupling, with no atom moved.", "The crystal has an inversion, which with time reversal keeps every level twofold, so no band's spins are split.", "The remaining notes are on the crystal's structure and ground state.", "r²SCAN puts Cu's and Ag's filled d levels too high, so such a compound's gap is typically 1 to 2 eV too narrow, and can close.", "With spin–orbit coupling a gap in r²SCAN is usually too narrow, so it needn't be nearer the real one than the gap without."], "values": {"r²SCAN_gap_without_the_coupling_eV": 3.85, "r²SCAN_gap_with_the_coupling_eV": 3.75, "valence_top_at": "Γ", "conduction_bottom_at": "Γ", "valence_spin_splitting_meV": 0, "valence_spin_splitting_coefficient_α_eV_Å": 0, "conduction_spin_splitting_meV": 0, "conduction_spin_splitting_coefficient_α_eV_Å": 0}, "structure": {"cell": {"a": 6.095, "c": 11.169}, "sites": [["Rb", "2b", 0, 0, 0], ["Ag", "2c", "1/3", "2/3", 0.25], ["Hf", "2d", "2/3", "1/3", 0.25], ["F", "12i", 0.0558, 0.4014, 0.6484]], "relaxed_in": "r²SCAN", "starting_structure": "a calculated one from the Alexandria database"}, "ground_state": {"method": "r²SCAN", "program": "dft", "energy_above_hull_meV_per_atom": 46, "magnetic_order": "none"}, "notes_on_the_results": {"notes": ["Without the coupling, neither edge is a threefold level that lies clear of the other bands, so no split-off energy is given."]}, "run_times": {"this_property": ["r²SCAN+SOC single point with band energies (18 atoms, 32 k-points, with a search for the band edges over many further k-points): 25 s on 16 vCPUs (Intel Xeon)."]}}